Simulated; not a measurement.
{"formula": "La2O2Se", "space_group": "P-3m1", "property": "point defect", "of": {"defect": "N on Se's site"}, "method": {"name": "r²SCAN supercell at one k-point, searched from several starting structures in PBEsol, relaxed in VASP, given its energies by single points in our DFT code, corrected for its size, and set against HSE06's band edges", "program": "VASP 6.6.1 for the supercells' structures, with our DFT code for their energies, our DFT code for the band edges and the permittivity, and pydefect 0.10.1 for the correction", "known_error": "Twenty-four acceptors' levels were 0.26 eV from measured ones on average, and mostly too deep; formation energies were 0.5 eV off for Schottky and Frenkel pairs, nearly all in halides, and a like calculation of neutral oxygen vacancies was 0.8 eV off. All those tests but the oxygen vacancies' had VASP's energies for the supercells, and not our DFT code's. The cells weren't relaxed again in our DFT code, which would usually change the energies only slightly. A capture's relaxation and emission peak are more sensitive to that."}, "notes": ["Charges from +1 to −1 were calculated, in a supercell of 50 atoms whose images lie 10.1 Å apart. There, at one mean-value k-point, away from Γ, VASP relaxed eleven defect structures with PBEsol, and then, with r²SCAN, the best at each charge that the defect held. A relaxation stops, often at its first step in the second functional, once it is predicted to gain under 4 meV more in the first or 8 meV in the second, and that gain is counted. One that runs out of steps may have up to 50 meV left. The size correction (after Kumagai and Oba) uses a static permittivity of 15.7 to 16.2 by axis.", "Each charge's spin was chosen at a k-point that splits degenerate levels, and in PBEsol unless another came close there, so a higher one may be the true one. Only the nearest neighbours are listed, so longer bonds may be left out. HSE06 often makes so wide a gap too narrow, by a few tenths of an eV or, in the widest, by over 2 eV, so levels may lie further from one edge or both than is given, and one just inside the true gap may be missed. The edges' error also passes into the formation energies of charged states, and of those with a shallow or localised carrier.", "The remaining notes are on the crystal's structure and ground state.", "The gap in r²SCAN is typically 20 to 30% too narrow, by our tests."], "caution": "Some of these results are doubtful; see the notes after them.", "structure": {"cell": {"a": 4.093, "c": 7.172}, "sites": [["La", "2d", "1/3", "2/3", 0.2885], ["O", "2d", "1/3", "2/3", 0.6236], ["Se", "1a", 0, 0, 0]], "relaxed_in": "r²SCAN", "starting_structure": "a measured one from the Crystallography Open Database"}, "values": {"host_band_gap_eV": 3.38, "stable_charges": null, "transition_levels": [{"charges": "+1/0", "above_valence_band_eV": null, "below_conduction_band_eV": null}, {"charges": "0/-1", "above_valence_band_eV": null, "below_conduction_band_eV": null}], "formation_energy_with_fermi_level_at_valence_band_top_eV": {"+1": null, "0": 2.24, "-1": 3.29}, "formation_energy_with_fermi_level_in_mid_gap_eV": 1.6, "growth_for_these_energies": {"favours_the_defect": "most", "chemical_potentials_from_elements_at_0_K_eV": {"N": -1.03, "Se": -3.35}, "in_equilibrium_with": ["N₂ gas at 1000 K and 1 bar", "solid La₂O₃ from the Materials Project", "solid LaN from our own calculations"]}, "unpaired_electrons": {"+1": null, "0": 1, "-1": 0}, "capture_of_a_carrier": {"charge_before": 0, "captures": "electron", "zero_phonon_line_eV": 2.34, "relaxation_energy_eV": 0.86, "mean_phonon_energy_meV": 32, "huang_rhys_factor": null, "classical_barrier_to_nonradiative_capture_eV": null, "emission_peak_if_radiative_eV": 1.47, "emission_width_at_300_K_eV": 0.53}}, "ground_state": {"method": "r²SCAN", "program": "our DFT code", "energy_above_hull_meV_per_atom": 0, "magnetic_order": "none"}, "notes_on_the_results": {"notes": ["Aligned by the mean electrostatic potential, HSE06's valence-band top lies 0.31 eV below r²SCAN's, and its conduction-band bottom 0.30 eV above r²SCAN's, whose gap is 2.77 eV with the supercell's settings. Unless it is said below, a deep level stays put while those edges move, so its depth changes by that edge's shift.", "The formation energies and levels are from single points in our DFT code with r²SCAN, at the same k-point, on the structures that VASP relaxed: the perfect cell's and the defect's at charges of +1, 0 and −1. The elements' energies are our DFT code's too, as the chemical potentials are. The structures, the spins, the orbitals that decide which states count and the relaxation that follows a capture are VASP's. So are r²SCAN's own gap and band edges above.", "At a charge of −1, it has 3 La at 2.36 Å and 3 O at 3.08 Å, where Se had 6 La at 3.14 Å and 6 O at 3.59 Å (of which 3 La are now 3.81 Å away and 3 O are now 4.20 to 4.24 Å away), and lies 0.9 Å off the site. At a charge of 0, with one unpaired electron and 83% of the atoms' spin on one N, it has 3 La at 2.48 to 2.60 Å and 3 O at 3.13 Å, where Se had 6 La at 3.14 Å and 6 O at 3.59 Å (of which 3 La are now 3.68 to 3.74 Å away and 3 O are now 4.10 to 4.13 Å away), and lies 0.8 Å off the site. At a charge of +1, with two unpaired electrons and 91% of the atoms' spin on one N, it has 6 La at 3.13 to 3.22 Å and 6 O at 3.53 to 3.59 Å, where Se had 6 La at 3.14 Å and 6 O at 3.59 Å.", "At a charge of 0 the defect can capture an electron from the conduction-band bottom, which frees 2.34 eV. The atoms then move, by 3.0 amu^½ Å in mass-weighted distance, and give 0.86 eV to phonons, so the emission peaks at 1.47 eV. Of that relaxation, 0.29 eV is the correction for the cell's size, mostly for the ions' polarisation beyond it. The motion and its forces are only those within the cell. By the forces that set off that motion, the phonons' mean energy is 32 meV. That makes the band 0.39 eV wide at half its height in the cold, and 0.53 eV at 300 K. The classical barrier to capture and the Huang–Rhys factor are too sensitive to the small forces that were left on the initial structure to be given. Any error in HSE06's gap passes into these energies. Stiff modes rule the phonons' mean energy, so a Huang–Rhys factor made from it would be a lower bound. In our tests in GaN, this method's emission peaks were 0.15 to 0.9 eV too low.", "Much of the conduction-band bottom lies on La, whose 4f levels r²SCAN misplaces, so the defect's levels are less sure than usual.", "N₂ and O₂ are taken as no richer than at 1000 K and 1 bar, and all else is at 0 K. With the Fermi level less than 0.10 eV below the conduction-band bottom its energy is below zero, so it would form until it had pushed the Fermi level back.", "With two or more holes, this defect may have a lower structure than the search found, since the atoms around it can then bond or move in more ways than were tried. So the values that this is likeliest to change aren't given, and the others are for the structures that were found."]}, "run_times": {"this_property": ["Our DFT code, r²SCAN single point, 5 runs: from 4 s (5 atoms, 144 k-points) to 2.3 min (50 atoms, 1 k-point, spin-polarised) on 4 vCPUs (Intel Xeon), summing to 4.4 min.", "Our DFT code, HSE06 single point (5 atoms, 144 k-points): 18 s on 16 vCPUs (AMD EPYC).", "Our DFT code, r²SCAN single point with band energies (5 atoms, 196 k-points, bands at 4 k-points): 6 s on 4 vCPUs (Intel Xeon Platinum 8375C).", "Our DFT code, r²SCAN DFPT Γ-point phonons, permittivity and Born charges with their ground state (5 atoms, 196 k-points, further k-points of its own for the field's response): 12 s on 16 vCPUs (AMD EPYC).", "pydefect, finite-size charge corrections, 11 runs: 2 to 4 s each on 4 vCPUs, summing to 25 s.", "Its runs, timed or not, include those on the perfect crystal, and any on an element, but not those behind its hull of competing phases."]}}